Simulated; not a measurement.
{"formula": "LaPd2Al3", "space_group": "Cmcm", "property": "plasma frequency and Fermi velocity", "method": {"name": "r²SCAN", "program": "The DFT code and BoltzTraP2 26.3.1", "known_error": "In our tests on 28 metals, its plasma frequencies missed the measured ones by 13% in the median and were mostly too high, most of all in the magnets Fe and FeSn, at 1.7 and 2.6 times the measured."}, "notes": ["BoltzTraP2 interpolated the bands from 164 irreducible k-points. The sums over the Fermi surface are at 300 K, without spin–orbit coupling. The plasma frequency is Drude's, unscreened. All electrons are taken to have one mean free path λ, which isn't calculated. Correlations that make electrons heavier are left out."], "caution": "The crystal's structure or ground state is in some doubt; see the notes after the results.", "structure": {"cell": {"a": 10.297, "b": 8.126, "c": 5.448}, "sites": [["La", "4c", 0, 0.1568, 0.25], ["Pd", "8e", 0.2951, 0, 0], ["Al", "4c", 0, 0.5603, 0.25], ["Al", "8g", 0.1903, 0.7786, 0.25]], "relaxed_in": "r²SCAN", "starting_structure": "a calculated one from the Alexandria database"}, "values": {"plasma_frequency_eV": 3.51, "rms_fermi_velocity_1e5_m_per_s": 4.53, "resistivity_times_mean_free_path_1e-16_ohm_m2": 19.8, "lowest_plasma_frequency_eV": 3.23, "highest_plasma_frequency_eV": 3.79, "resistivity_times_mean_free_path_along_best_axis_1e-16_ohm_m2": 17.4, "resistivity_times_mean_free_path_along_worst_axis_1e-16_ohm_m2": 22.8}, "ground_state": {"method": "r²SCAN", "program": "dft", "energy_above_hull_meV_per_atom": 36, "magnetic_order": "none"}, "notes_on_the_results": {"notes": ["The plasma frequency is 3.79 eV along a, 3.47 along b and 3.23 along c, with a root mean square of 3.51. On their own k-mesh, these sums have 0.44 states per eV and atom at the Fermi level.", "The resistivity times λ is 17.4 × 10⁻¹⁶ Ω m² along a, 20.0 along b and 22.8 along c, with a harmonic mean of 19.8.", "The remaining notes are on the crystal's structure and ground state.", "The crystal lies 36 meV per atom above another structure of this formula, a measured one (COD 1522022) in space group P6/mmm."]}, "run_times": {"this_property": ["r²SCAN single point with band energies, 3 runs (12 atoms, 192 k-points): from 6 s (bands at 64 k-points) to 38 s (bands at 320 k-points) on 16 vCPUs, summing to 51 s.", "BoltzTraP2, band interpolation and Boltzmann transport, 2 runs (12 atoms, 6 bands): 2 s (64 irreducible k-points) and 2 s (164 irreducible k-points) on 4 vCPUs (AMD EPYC).", "Together these used 14 vCPU-minutes."]}}